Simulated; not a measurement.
{"formula": "AgTiO(PO4)", "space_group": "C2/c", "property": "band gap under pressure", "method": {"name": "r²SCAN, from cells of slightly less and more volume with the shape and atoms relaxed, at 0 K", "program": "dft", "known_error": "In our tests of r²SCAN on nine mostly stiff crystals without moments, the gap's dE/d ln V was on average 1.0 eV from the measured one and its dE/dP 7 meV per GPa, though a soft crystal's error per GPa can be many times that."}, "notes": ["The remaining notes are on the crystal's structure and ground state.", "r²SCAN puts Cu's and Ag's filled d levels too high, so such a compound's gap is typically 0.8 to 1.5 eV too narrow, and can close."], "caution": "Some of these results are doubtful; see the notes after them.", "structure": {"cell": {"a": 6.736, "b": 8.623, "c": 7.138, "beta": 115.73}, "sites": [["Ag", "4e", 0, 0.3269, 0.25], ["Ti", "4a", 0, 0, 0], ["P", "4e", 0, 0.6813, 0.25], ["O", "4e", 0, 0.0626, 0.25], ["O", "8f", 0.0853, 0.2158, 0.6233], ["O", "8f", 0.1859, 0.4256, 0.8972]], "relaxed_in": "r²SCAN", "starting_structure": "a calculated one from the Alexandria database"}, "values": {"gap_slope_with_pressure_meV_per_GPa": -7.7, "gap_slope_with_log_volume_eV": 0.88, "least_direct_gap_slope_with_log_volume_eV": 1.58, "hydrostatic_bulk_modulus_GPa": 115}, "ground_state": {"method": "r²SCAN", "program": "dft", "energy_above_hull_meV_per_atom": 27, "band_gap_eV": 1.83, "magnetic_order": "none"}, "notes_on_the_results": {"notes": ["With 2% less and more volume (steps of 0.02 in ln V), and the shape and atoms relaxed, the pressure changes by +2.40 and −2.20 GPa, which is a bulk modulus of 115 GPa. Each 1% of volume changes a by 0.64%, b by 0.09% and c by 0.39%, and the angles too.", "The r²SCAN gap changes by −21 meV when squeezed and by +14 meV when stretched, so dE/d ln V is 0.88 eV and dE/dP is −7.7 meV per GPa.", "The least direct gap changes by −33 meV when squeezed and by +30 meV when stretched, so its dE/d ln V is 1.58 eV and its dE/dP is −13.8 meV per GPa.", "A slope of under 1 eV in the volume is within the method's error, so even its sign is unsure.", "The remaining notes are on the crystal's structure and ground state.", "Another structure of this formula, one from the Materials Project in space group Pna2_1, lies 10 meV per atom below the crystal."]}, "run_times": {"this_property": ["r²SCAN relaxation in a fixed cell, 7 runs (16 atoms, 245 k-points): from 10 s (2 steps) to 25 s (6 steps) on 16 vCPUs (AMD EPYC), summing to 1.9 min.", "r²SCAN single point with band energies, 3 runs (16 atoms, 48 k-points): from 13 s (bands at 58 k-points) to 18 s (bands at 53 k-points) on 4 vCPUs (AMD EPYC), summing to 45 s.", "Together these used 34 vCPU-minutes."]}}